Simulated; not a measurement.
{"reaction": "[Sn(H₂O)₅]²⁺ + C₆H₅O₇³⁻ ⇌ [Sn(C₆H₅O₇)(H₂O)]⁻ + 4 H₂O", "what": "Binding of C₆H₅O₇³⁻, to give Sn(II) with 1 × citrate, at a net charge of −1", "ligand": {"name": "citrate", "as_a_neutral_molecule": "C₆H₈O₇", "SMILES_without_its_movable_protons,_and_with_its_donors_numbered": "[O-:1]C(CC([O-:4])=[O:5])(CC([O-:6])=[O:7])C([O-:2])=[O:3]"}, "about": "An equilibrium in water at 25 °C and infinite dilution, of the sort that decides what wet etches, cleans and polishes dissolve and keep in solution. A complex here has one central atom, and is given in its lowest form found, with whatever number of bound waters that has. Ions and ligands are crossed to fill series, so many of these species would really precipitate, polymerise or react further, or form too slowly to be seen, and none of that is considered.", "series": ["Binding of C₆H₅O₇³⁻, to give M(II) with 1 × citrate, at a net charge of −1", "Binding of L, with a charge of −3, to give Sn(II) with 1 × L, at a net charge of −1", "Binding of C₆H₅O₇³⁻, to give Sn(II) with n × citrate, at a net charge of +2 − 3n"], "method": {"solvent": "There are two models of the water, both inside a continuum. The fuller one gives each solute 12 explicit outer waters, beyond any that are bound to its centre. The other has no outer waters. The continuum has no hydrogen bonds, and hydrates small or highly charged ions too weakly, so without outer waters a reaction that neutralises charge is often too favourable by many powers of ten.", "structures": "The learned potential OrbMol-v2, with a cheap continuum and corrections from DFT, searched the number of bound waters, the donors, the protons' places, the shape and the conformation. The lowest forms were then relaxed in B3LYP-D4 by PySCF, in C-PCM water with SMD's radii, with def2-SVP on H to F, def2-TZVP on heavier atoms (less the main groups' f functions), and diffuse functions on N, chalcogens and halogens. They were ranked by their free energy in ωB97M-V, the main method, less 8 kJ/mol for each bound water, which is our estimate of its gain from outer waters. The lowest was given outer waters, as were any close second and any likely form with one or two more bound waters, which may last only among outer ones. The lowest of those was then taken, by that method and the potential's vibrations, or by DFT's own where those were in doubt. It's used in every method. The model with no outer waters uses the form from which that cluster was begun, which needn't be its own lowest. Except under its clusters, a species is described below as it is with no outer waters.", "outer_waters": "The learned potential searched about 250 arrangements of the outer waters on that form, and B3LYP-D4 relaxed the whole of the likeliest cluster in which the solute keeps its protons and ligands. Its vibrations are from one-sided differences of DFT's forces, less the potential's estimate of their anharmonic error. A solute X has the chemical potential of X(H₂O)₁₂, less that of (H₂O)₁₂ at a twelfth of the liquid's concentration. One minimum so stands for the liquid's many arrangements. Bound waters may come off as it relaxes, which leaves more than 12 outer ones, and those further ones are subtracted at water's own chemical potential. The solute's conformation isn't searched again among the waters, so it may keep an inner hydrogen bond that they would really open. A free ligand, or an ion with only water's ligands, usually has the mean of two or three independent searches. Any CCSD(T) value with outer waters is ωB97M-V's, plus what CCSD(T) changes in the reaction without them, in which each proton is for this counted as H₃O⁺ less H₂O. There is none if a species has another form among the waters.", "free_energies": "All methods share the terms for nuclear motion: a rigid rotor with B3LYP-D4's unscaled harmonic vibrations, from differences of its forces, with Grimme's free-rotor entropy for modes under about 100 cm⁻¹. Small imaginary wavenumbers, which waters' nearly free turns often give, count as real. The terms include the spin's multiplicity and the symmetry number, which for a complex and its clusters is that of its donors on the nearest ideal polyhedron, halved if it's chiral and its ligand isn't. A linear complex has the whole molecule's, if that is larger. Other forms, conformers and orbital degeneracy aren't counted. Solutes are at 1 mol/L, and water is the pure liquid.", "further_searches": "The outer waters of [Sn(H₂O)₅]²⁺ were searched three more times than usual, since its first result was in doubt, and it has the mean of the clusters that are given below.", "energies": "Final energies are single points by PySCF, in the def2-TZVPD basis with density fitting, in SMD's continuum of water at 25 °C, with SMD18's radii for Br and I and at least 2 Å for each metal. Elements past Kr have def2's scalar-relativistic core potentials, and there is no other relativity, no spin–orbit coupling and no counterpoise correction. The second continuum is C-PCM, with 1.2 times the van der Waals radii (1.32 Å for H, and at least 2.4 Å for metals) and no surface tensions. The values in a vacuum are on the same structures. There most ions with two or more negative charges don't bind their last electrons, which only the basis holds in. ωB97M-V was repeated in def2-QZVPPD, as a check of the basis. Psi4 repeated ωB97M-V as a second code, with PCMSolver's IEF-PCM on the same spheres, in the median of five tilings. It began from PySCF's orbitals in a small basis, and took from PySCF SMD's surface tensions and any core potentials' integrals.", "water": "With outer waters, a water molecule's chemical potential is the step from (H₂O)₁₂ to (H₂O)₁₃, by the means of about 16 searches of each. Without them, it's that of one molecule in the continuum, at 55.34 mol/L.", "properties": "Charges, spins and Wiberg's bond orders are of ωB97M-V's orbitals in SMD, in intrinsic atomic orbitals that are built on the free atoms' Hartree–Fock orbitals. The frontier levels are that calculation's too, where the lowest empty one is often a diffuse state, and the dipole is about the centre of mass.", "tests": "Of 464 species that were searched again with twice the starts, 13 came out over 14 kJ/mol lower with outer waters, which is 2.5 powers of ten in a constant, and 13 as much higher. The largest fall was 25 kJ/mol. Of 925 searches of outer waters on ions that had several, 1 ended over 25 kJ/mol above their middle one, or the lower of two. Such a stray is left out, but wouldn't be noticed in a complex with a ligand, which nearly always has only one. In 189 reactions with no outer waters, ωB97M-V/def2-QZVPPD was 2.9 kJ/mol from the main method on average (4.2% of their free energies' mean size). In 189 reactions with no outer waters, ωB97M-V by Psi4 was 0.9 kJ/mol from the main method on average (1.3% of their free energies' mean size).", "runs": "The runs below include those on rival forms, whose warnings needn't apply to the forms that are used."}, "results": [{"model": "with 12 outer waters", "equation": "[Sn(H₂O)₅]²⁺ + C₆H₅O₇³⁻ ⇌ [Sn(C₆H₅O₇)(H₂O)]⁻ + 4 H₂O", "known_error": "Against 553 binding constants that were measured, or follow from measured constants, ωB97M-V's values with 12 outer waters were 2.5 powers of ten off on average (50% of their mean size), with a mean error of +1.8. The other methods' average misses were: PBE0-D3(BJ) 3.3, r²SCAN-D4 2.9, CCSD(T) 2.5 (on 131). Between like-charged cases that differ only in the ion or the ligand, the 2741 changes were off by 67% of their measured mean size, and 92% of the 1754 of a power of ten or more had the right sign. Within one oxidation state, the 2708 changes were off by 67% of their measured mean size, and 92% of the 1736 of a power of ten or more had the right sign. The check of ωB97M-V, whose marks were 2 powers of ten, 50% and 85%, was missed. For the 80 with a ligand that we class, like this one, as binding by three or more donors, the mean error was +6.2, with a standard deviation of 4.0. For the 16 with this case's charges, the mean error was +4.6, with a standard deviation of 1.6. For the 15 with this ion, the mean error was +0.1, with a standard deviation of 3.9. For the 14 with this ligand, the mean error was +4.2, with a standard deviation of 1.5.", "scatter": "Independent searches of one solute's outer waters scatter by about 6 kJ/mol, which here is a standard deviation of about 1.3 in the value.", "log₁₀ K of binding": {"ωB97M-V": 12.8, "PBE0-D3(BJ)": 15.2, "r²SCAN-D4": 14.3}, "agreement": "The 3 methods agree in sign, and span 2.4, or 19% of ωB97M-V's value. They share the structures and the model of the water, whose errors aren't in that spread."}, {"model": "with no outer waters", "equation": "[Sn(H₂O)₅]²⁺ + C₆H₅O₇³⁻ ⇌ [Sn(C₆H₅O₇)(H₂O)]⁻ + 4 H₂O", "known_error": "Against 553 binding constants that were measured, or follow from measured constants, ωB97M-V's values with no outer waters were 9.3 powers of ten off on average (185% of their mean size), with a mean error of +9.3. The other methods' average misses were: PBE0-D3(BJ) 10.0, r²SCAN-D4 10.1, LC-ωPBE-D3(BJ) 10.4, CCSD(T) 9.1 (on 188). Between like-charged cases that differ only in the ion or the ligand, the 2741 changes were off by 121% of their measured mean size, and 93% of the 1754 of a power of ten or more had the right sign. Within one oxidation state, the 2708 changes were off by 120% of their measured mean size, and 93% of the 1736 of a power of ten or more had the right sign. The check of ωB97M-V, whose marks were 2 powers of ten, 50% and 85%, was missed. For the 80 with a ligand that we class, like this one, as binding by three or more donors, the mean error was +16.8, with a standard deviation of 9.9. For the 16 with this case's charges, the mean error was +13.9, with a standard deviation of 3.7. For the 15 with this ion, the mean error was +10.8, with a standard deviation of 7.8. For the 14 with this ligand, the mean error was +14.1, with a standard deviation of 5.5.", "log₁₀ K of binding": {"ωB97M-V": 29.5, "PBE0-D3(BJ)": 30.5, "r²SCAN-D4": 29.7, "LC-ωPBE-D3(BJ)": 32.2}, "agreement": "The 4 methods agree in sign, and span 2.7, or 9% of ωB97M-V's value. They share the structures and the model of the water, whose errors aren't in that spread.", "in_another_continuum": {"ωB97M-V in C-PCM": 43.9}, "repeats": {"ωB97M-V": 29.49, "ωB97M-V/def2-QZVPPD": 29.64, "ωB97M-V by Psi4": 29.33}}], "free_energy's_parts_kJ_per_mol": {"ωB97M-V energy in a vacuum": -2281.5, "ωB97M-V SMD solvation": 2168.5, "B3LYP-D4 nuclear motion, with spin and symmetry": -55.3, "total with no outer waters": -168.3, "ωB97M-V change to the model with outer waters": 95.4, "total with 12 outer waters": -72.9}, "species": [{"species": "[Sn(H₂O)₅]²⁺", "spin": "singlet", "coordination_number": 5, "shape": "irregular, and nearest to square pyramidal", "bonds_to_the_centre": [{"donor": "H₂O", "B3LYP-D4_lengths_Å": [2.319, 2.481, 2.482, 2.491, 2.507], "ωB97M-V_bond_orders": [0.33, 0.26, 0.25, 0.25, 0.25]}], "ωB97M-V_charges_e": {"Sn": 1.26, "H₂O, on average": 0.15}, "most_positive_proton": {"on": "O", "ωB97M-V_charge_e": 0.44, "B3LYP-D4_bond_length_Å": 0.973}, "ωB97M-V_levels_eV": {"highest filled": -10.221, "lowest empty": 0.489}, "ωB97M-V_dipole_D": 5.11, "ωB97M-V_SMD_solvation_energy_kJ_per_mol": -917.5, "B3LYP-D4_zero_point_energy_kJ_per_mol": 315.7, "symmetry_number": 4, "searched": {"relaxations by the learned potential": 264, "constitutions ranked by DFT": 10, "forms that DFT began to relax": 6}, "other_forms": [{"form": "[Sn(H₂O)₆]²⁺", "spin": "singlet", "shape": "pentagonal pyramidal", "donors": {"H₂O": 6}, "free_energy_above_it_with_no_outer_waters_kJ_per_mol": {"ωB97M-V": 6.6, "PBE0-D3(BJ)": 8.4, "r²SCAN-D4": 5.4, "LC-ωPBE-D3(BJ)": 10.0}}, {"form": "[Sn(H₂O)₄]²⁺", "spin": "singlet", "shape": "seesaw", "donors": {"H₂O": 4}, "free_energy_above_it_with_no_outer_waters_kJ_per_mol": {"ωB97M-V": 3.4, "PBE0-D3(BJ)": 4.0, "r²SCAN-D4": 6.8, "LC-ωPBE-D3(BJ)": -0.4}}], "forms_compared_with_outer_waters": {"about": "Each is from its own search, and as DFT left it. Their free energies are by ωB97M-V and the learned potential's vibrations, and are unsure by about 10 kJ/mol. ", "forms": [{"form": "[Sn(H₂O)₅]²⁺", "spin": "singlet", "shape": "square pyramidal", "donors": {"H₂O": 5}, "free_energy_kJ_per_mol": 0}, {"form": "[Sn(H₂O)₆]²⁺", "spin": "singlet", "shape": "pentagonal pyramidal", "donors": {"H₂O": 6}}]}, "its_clusters_with_outer_waters": [{"hydrogen_bonds_given_to_the_outer_waters": 8, "hydrogen_bonds_taken_from_them": 2, "ωB97M-V_charge_on_them_e": 0.56, "B3LYP-D4_bonds_to_the_centre_Å": {"H₂O": [2.218, 2.295, 2.387, 2.653, 2.821]}, "ωB97M-V_chemical_potential_less_that_with_no_outer_waters_kJ_per_mol": -32.2}, {"hydrogen_bonds_given_to_the_outer_waters": 9, "hydrogen_bonds_taken_from_them": 3, "ωB97M-V_charge_on_them_e": 0.55, "B3LYP-D4_bonds_to_the_centre_Å": {"H₂O": [2.281, 2.332, 2.442, 2.587, 2.758]}, "ωB97M-V_chemical_potential_less_that_with_no_outer_waters_kJ_per_mol": -6.0}, {"hydrogen_bonds_given_to_the_outer_waters": 9, "hydrogen_bonds_taken_from_them": 2, "ωB97M-V_charge_on_them_e": 0.58, "B3LYP-D4_bonds_to_the_centre_Å": {"H₂O": [2.224, 2.322, 2.39, 2.698, 2.752]}, "ωB97M-V_chemical_potential_less_that_with_no_outer_waters_kJ_per_mol": -17.1}, {"hydrogen_bonds_given_to_the_outer_waters": 10, "hydrogen_bonds_taken_from_them": 2, "ωB97M-V_charge_on_them_e": 0.6, "B3LYP-D4_bonds_to_the_centre_Å": {"H₂O": [2.259, 2.321, 2.441, 2.565, 2.777]}, "ωB97M-V_chemical_potential_less_that_with_no_outer_waters_kJ_per_mol": -20.9}, {"hydrogen_bonds_given_to_the_outer_waters": 10, "hydrogen_bonds_taken_from_them": 2, "ωB97M-V_charge_on_them_e": 0.63, "B3LYP-D4_bonds_to_the_centre_Å": {"H₂O": [2.229, 2.364, 2.514, 2.525, 2.742]}, "ωB97M-V_chemical_potential_less_that_with_no_outer_waters_kJ_per_mol": -21.6}]}, {"species": "C₆H₅O₇³⁻", "spin": "singlet", "the_ligands'_movable_protons_are_on": {"alcohol O": 1}, "most_positive_proton": {"on": "O", "ωB97M-V_charge_e": 0.385, "B3LYP-D4_bond_length_Å": 0.98}, "ωB97M-V_most_negative_donor's_charge_e": -0.79, "ωB97M-V_levels_eV": {"highest filled": -9.117, "lowest empty": 1.081}, "ωB97M-V_dipole_D": 4.81, "ωB97M-V_SMD_solvation_energy_kJ_per_mol": -1658.4, "B3LYP-D4_zero_point_energy_kJ_per_mol": 300.8, "symmetry_number": 1, "searched": {"relaxations by the learned potential": 264, "constitutions ranked by DFT": 3, "forms that DFT began to relax": 4}, "its_clusters_with_outer_waters": [{"hydrogen_bonds_given_to_the_outer_waters": 0, "hydrogen_bonds_taken_from_them": 10, "ωB97M-V_charge_on_them_e": -0.82, "ωB97M-V_chemical_potential_less_that_with_no_outer_waters_kJ_per_mol": -39.9}, {"hydrogen_bonds_given_to_the_outer_waters": 0, "hydrogen_bonds_taken_from_them": 12, "ωB97M-V_charge_on_them_e": -0.9, "ωB97M-V_chemical_potential_less_that_with_no_outer_waters_kJ_per_mol": -43.4}, {"hydrogen_bonds_given_to_the_outer_waters": 0, "hydrogen_bonds_taken_from_them": 12, "ωB97M-V_charge_on_them_e": -0.86, "ωB97M-V_chemical_potential_less_that_with_no_outer_waters_kJ_per_mol": -43.7}]}, {"species": "[Sn(C₆H₅O₇)(H₂O)]⁻", "spin": "singlet", "coordination_number": 4, "shape": "distorted seesaw", "opposite_each_other": ["H₂O and carboxyl O (like atom 4) of C₆H₅O₇"], "bonds_to_the_centre": [{"donor": "alcohol O of C₆H₅O₇", "B3LYP-D4_lengths_Å": [2.13], "ωB97M-V_bond_orders": [0.5]}, {"donor": "carboxyl O (like atom 2) of C₆H₅O₇", "B3LYP-D4_lengths_Å": [2.211], "ωB97M-V_bond_orders": [0.41]}, {"donor": "carboxyl O (like atom 4) of C₆H₅O₇", "B3LYP-D4_lengths_Å": [2.273], "ωB97M-V_bond_orders": [0.37]}, {"donor": "H₂O", "B3LYP-D4_lengths_Å": [2.766], "ωB97M-V_bond_orders": [0.14]}], "ωB97M-V_charges_e": {"Sn": 1.12, "C₆H₅O₇": -2.19, "H₂O": 0.07}, "the_ligands'_movable_protons_are_on": {"carboxyl O (like atom 4)": 1}, "most_positive_proton": {"on": "O", "ωB97M-V_charge_e": 0.417, "B3LYP-D4_bond_length_Å": 0.97}, "ωB97M-V_levels_eV": {"highest filled": -9.392, "lowest empty": 0.714}, "ωB97M-V_dipole_D": 14.09, "ωB97M-V_SMD_solvation_energy_kJ_per_mol": -284.3, "B3LYP-D4_zero_point_energy_kJ_per_mol": 368.7, "symmetry_number": 0.5, "searched": {"relaxations by the learned potential": 616, "constitutions ranked by DFT": 51, "forms that DFT began to relax": 15}, "other_forms": [{"form": "[Sn(C₆H₅O₇)]⁻", "spin": "singlet", "shape": "trigonal pyramidal", "donors": {"alcohol O of C₆H₅O₇": 1, "carboxyl O (like atom 4) of C₆H₅O₇": 1, "carboxyl O (like atom 2) of C₆H₅O₇": 1}, "the_ligands'_movable_protons_are_on": {"carboxyl O (like atom 4)": 1}, "free_energy_above_it_with_no_outer_waters_kJ_per_mol": {"ωB97M-V": -9.7, "PBE0-D3(BJ)": -10.7, "r²SCAN-D4": -7.8, "LC-ωPBE-D3(BJ)": -13.3}}], "B3LYP-D4_harmonic_wavenumbers_cm⁻¹": "44 58 68 74 84 98 120 125 164 168 178 217 231 249 279 323 325 333 414 425 448 495 539 551 574 616 677 714 741 826 843 896 905 942 947 1062 1074 1098 1157 1199 1264 1292 1318 1335 1364 1378 1398 1403 1551 1581 1599 1653 1738 2536 3054 3058 3118 3161 3733 3823", "B3LYP-D4_atoms_Å": "Sn 0.000 0.000 0.000; O 1.046 -0.522 -1.780; C 0.911 0.476 -2.782; C 1.952 1.590 -2.567; C 1.938 2.336 -1.232; O 1.261 1.877 -0.236; O 2.622 3.372 -1.148; C 1.139 -0.180 -4.161; C 0.294 -1.415 -4.408; O -0.156 -1.715 -5.504; O 0.100 -2.194 -3.352; C -0.517 1.110 -2.728; O -1.157 0.968 -1.616; O -0.960 1.729 -3.701; H 2.951 1.130 -2.653; H 1.879 2.336 -3.371; H 2.191 -0.508 -4.209; H 0.974 0.537 -4.973; O -1.733 -1.958 -0.902; H -1.513 -2.152 -1.830; H -1.558 -2.789 -0.433; H 0.508 -1.697 -2.541", "its_clusters_with_outer_waters": [{"hydrogen_bonds_given_to_the_outer_waters": 2, "hydrogen_bonds_taken_from_them": 8, "ωB97M-V_charge_on_them_e": -0.33, "B3LYP-D4_bonds_to_the_centre_Å": {"alcohol O of C₆H₅O₇": [2.141], "carboxyl O (like atom 2) of C₆H₅O₇": [2.198], "carboxyl O (like atom 4) of C₆H₅O₇": [2.437], "H₂O": [2.462]}, "ωB97M-V_chemical_potential_less_that_with_no_outer_waters_kJ_per_mol": -2.6}], "the_first_cluster's_B3LYP-D4_atoms_Å": "Sn 0.000 0.000 0.000; O 1.380 0.024 -1.637; C 1.141 1.082 -2.554; C 1.942 2.329 -2.143; C 1.699 2.872 -0.739; O 0.923 2.255 0.063; O 2.300 3.930 -0.430; C 1.591 0.637 -3.969; C 1.170 -0.760 -4.367; O 0.854 -1.066 -5.519; O 1.206 -1.674 -3.428; C -0.374 1.452 -2.578; O -1.100 0.995 -1.622; O -0.812 2.173 -3.486; H 3.015 2.087 -2.210; H 1.763 3.146 -2.857; H 2.694 0.624 -3.982; H 1.255 1.350 -4.729; O -0.973 -1.940 -1.162; H -1.425 -1.681 -2.010; H -1.711 -2.274 -0.586; H 1.336 -1.176 -2.533; O -0.514 -4.425 -2.625; H -0.554 -4.062 -3.536; H -0.568 -3.633 -2.052; O 3.904 -0.206 -0.591; H 3.010 -0.120 -1.001; H 4.142 -1.136 -0.716; O 3.929 5.244 -2.200; H 4.200 6.045 -1.729; H 3.340 4.767 -1.566; O -2.992 -5.599 -2.572; H -2.073 -5.228 -2.542; H -3.061 -6.164 -1.787; O 0.008 3.114 2.497; H -0.895 3.429 2.344; H 0.330 2.827 1.607; O -2.351 -1.597 -3.476; H -1.894 -2.177 -4.126; H -2.526 -0.748 -3.955; O -2.779 0.738 -4.852; H -2.233 1.360 -4.326; H -2.238 0.595 -5.664; O -4.277 -3.158 -2.211; H -3.671 -2.561 -2.709; H -3.906 -4.058 -2.367; O -3.117 -2.852 0.235; H -3.545 -2.144 0.740; H -3.655 -2.943 -0.596; O -0.858 -3.247 -5.162; H -1.226 -3.641 -5.967; H -0.190 -2.587 -5.456; O -1.032 0.378 -6.986; H -1.325 -0.221 -7.689; H -0.305 -0.101 -6.531; O 2.003 5.100 2.065; H 2.145 4.709 1.171; H 1.281 4.541 2.418"}], "run_times": ["a search by a learned potential (OrbMol-v2, with a cheap continuum), with single points by B3LYP-D4 in C-PCM water in PySCF, 2 runs (3 to 19 atoms): 18 to 232 s each on 8 vCPUs (AMD EPYC).", "relaxation of the likeliest forms by B3LYP-D4 in C-PCM water, in PySCF, 4 runs (13 to 22 atoms): 118 to 532 s each on 8 vCPUs (AMD EPYC).", "a search by a learned potential (OrbMol-v2, with a cheap continuum), with single points and forces by B3LYP-D4 in C-PCM water in PySCF (19 atoms): 189 s on 8 vCPUs (AMD EPYC).", "relaxation of the likeliest forms by B3LYP-D4 in C-PCM water, in PySCF (3 atoms): 17 s on 4 vCPUs (AMD EPYC).", "vibrations by B3LYP-D4 in C-PCM water, in PySCF, 2 runs (3 to 13 atoms): 5 to 442 s each on 4 vCPUs (AMD EPYC).", "def2-TZVPD single points in PySCF, in four functionals in SMD water, and in ωB97M-V also in C-PCM and a vacuum, 11 runs (3 to 19 atoms): 11 to 1,014 s each on 4 vCPUs (AMD EPYC, Intel Xeon).", "vibrations by B3LYP-D4 in C-PCM water, in PySCF, 5 runs (16 to 22 atoms): 189 to 751 s each on 16 vCPUs (AMD EPYC).", "a search of outer waters by a learned potential (OrbMol-v2, with a cheap continuum), 13 runs (52 to 61 atoms): 580 to 1,454 s each on 32 vCPUs (AMD EPYC, Intel Xeon).", "relaxation with outer waters by B3LYP-D4 in C-PCM water, in PySCF, 11 runs (52 to 55 atoms): 406 to 2,149 s each on 16 vCPUs (AMD EPYC, Intel Xeon).", "def2-TZVPD single points in PySCF, in three functionals in SMD water, 7 runs (52 to 55 atoms): 682 to 1,086 s each on 16 vCPUs (AMD EPYC, Intel Xeon).", "vibrations with outer waters by B3LYP-D4 in C-PCM water, in PySCF, 19 runs (52 to 58 atoms): 1,207 to 4,304 s each on 32 vCPUs (AMD EPYC, Intel Xeon).", "a search by a learned potential (OrbMol-v2, with a cheap continuum), with single points by B3LYP-D4 in C-PCM water in PySCF, 2 runs (18 to 28 atoms): 146 to 486 s each on 16 vCPUs (AMD EPYC, Intel Xeon).", "def2-TZVPD single points in PySCF, in three functionals in SMD water, 6 runs (54 to 61 atoms): 712 to 1,619 s each on 32 vCPUs (AMD EPYC, Intel Xeon).", "a search by a learned potential (OrbMol-v2, with a cheap continuum), with single points and forces by B3LYP-D4 in C-PCM water in PySCF (31 atoms): 1,080 s on 16 vCPUs (AMD EPYC).", "relaxation of the likeliest forms by B3LYP-D4 in C-PCM water, in PySCF (28 atoms): 806 s on 16 vCPUs (AMD EPYC).", "def2-TZVPD single points in PySCF, in four functionals in SMD water, and in ωB97M-V also in C-PCM and a vacuum, 4 runs (22 to 25 atoms): 477 to 733 s each on 8 vCPUs (AMD EPYC, Intel Xeon).", "a search for forms with more bound waters by a learned potential (OrbMol-v2, with a cheap continuum), with single points by B3LYP-D4 in C-PCM water in PySCF (25 atoms): 77 s on 8 vCPUs (Intel Xeon).", "relaxation with outer waters by B3LYP-D4 in C-PCM water, in PySCF, 2 runs (58 to 61 atoms): 1,055 to 1,470 s each on 32 vCPUs (AMD EPYC).", "ωB97M-V/def2-QZVPPD single point in SMD water, in PySCF, 2 runs (3 to 16 atoms): 8 to 166 s each on 4 vCPUs (AMD EPYC).", "ωB97M-V/def2-QZVPPD single point in SMD water, in PySCF (18 atoms): 269 s on 8 vCPUs (AMD EPYC).", "ωB97M-V/def2-QZVPPD single point in SMD water, in PySCF (22 atoms): 230 s on 16 vCPUs (AMD EPYC)."]}